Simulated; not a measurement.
{"property": "core-level binding energies and their shifts (XPS)", "surface": "bare C54-TiSi₂(001)", "species": "AlCl3 (aluminium trichloride), adsorbed whole. 3 of its Cl are each bonded to 1 Ti of the surface; its Al is bonded to 2 Si and 2 Ti of the surface. Within the slab 2 Si–Si and 2 Si–Ti bonds opened and 1 Si–Ti and 1 Si–Si bonds formed.", "series": ["Core levels after adsorption of the methylaluminium chlorides on bare C54-TiSi₂(001), changing the number of Cl", "Core levels after adsorption of compounds of Al on bare C54-TiSi₂(001), changing the ligands", "Core levels after adsorption of the compounds MCl3 on bare C54-TiSi₂(001), changing the central atom M", "Core levels after adsorption of AlCl3 on bare silicides and aluminides, changing the compound"], "slab": "The slab was cut from the bulk crystal, with 4 atomic layers. The lowest 2 are held at the bulk's places. Here its cell has 32 Ti, 64 Si, Al and 3 Cl in all, on 1.57 nm², which makes 0.64 of the added species per nm². This four-layer slab takes a slight (2×1) distortion, which is calculated and not a measured one. The clean face is metastable, as a rearranged form of a slab of 96 atoms lies about 1.1 eV lower in r²SCAN+rVV10.", "definition": "A binding energy is the energy that takes one electron out of that atom's core shell, with the other electrons relaxed and the nuclei held, as in the main line of an X-ray photoelectron spectrum (XPS). It counts from the Fermi level. For a shift from a gas, the clean face's work function is added. A shift is this line less the other, so that a positive one is a higher binding energy. Its initial-state part is the change in the depth of the shell's Kohn–Sham level without a hole, and its final-state part is the rest, which is negative where the hole is better screened. Satellites, multiplets and vibrations are left out.", "method": "Plane-wave PAW DFT in VASP 6.6.1, in r²SCAN, RPBE and PBEsol, all on that one structure, with a cutoff of 450 eV, real-space projectors, Gaussian smearing of 0.15 eV, a Γ-centred 3×3 mesh, and the Coulomb kernel cut off across the vacuum. The PAW files are Ti_sv, Si_GW, Al_GW and Cl_GW. Each energy is the difference of two self-consistent total energies, with and without the hole (ΔSCF). The hole is spherical and has no spin, and the rest of the core is frozen. The runs have no spin. The electron goes to the Fermi level. Our own classical correction, for a charge and its mirror image with the calculated dipole, takes out the repulsion of the hole's periodic images. Charges are Bader's, from critic2, and count the hole's own. They're only a rough guide to a shift, since a hole makes its atom's basin swell, and the border between two atoms of one element moves easily. So a species' gain of Bader electrons overstates what the hole draws from the slab, most of all where its atom is bonded to the surface. A bond here is a distance within about 0.4 Å of the sum of two covalent radii.", "scale": "The calculation gives only differences, so each functional is made to match one measured line of each element, which no shift depends on: Al 2p3/2 at 72.7 eV from the Fermi level in aluminium (as given by Preobrajenski et al., 2021); Cl 2p3/2 at 207.39 eV in HCl gas (as given by Beach, 1985); Ti 2p3/2 at 453.8 eV from the Fermi level in titanium (as given by the X-Ray Data Booklet); Si 2p3/2 at 107.1 eV in SiH4 gas (our estimate from the 107.3 eV that Ozaki et al., 2016 give for Si 2p, which we take for the doublet's centre).", "known_errors": "Our lab check was on faces of metals, clean and with atoms or small molecules. r²SCAN missed 19 measured shifts of the substrate's own top atoms by 0.07 eV on average, or 20% of their mean size (RPBE by 0.06 eV and PBEsol by 0.06 eV), and by 0.1 at most, and had the right sign in 15 of the 15 of 0.2 eV or more. It missed 34 binding energies by 0.20 eV on average, or 0.05% (RPBE by 0.26 eV and PBEsol by 0.27 eV), and by 0.7 at most. In a change of those from one species or surface to another it missed by 0.29 eV, or 23% of the changes' mean size. That met our own marks. It had no case like this one, with such a species on this sort of substrate, so these values' errors may be larger. The scale of Al and Ti is set in a metallic crystal, and carries over to other materials less well. On such scales r²SCAN's binding energies of gases were off from measurements by -0.1 to +0.1 eV for Sn, -1.2 to -0.3 eV for Ti, -1.1 to -0.3 eV for Cr, +0.3 to +0.4 eV for Fe and +0.2 to +0.9 eV for Co (at most 0.3%), and no other element was tested. A distance between such a line and another element's has that error too, and shifts between like compounds should be surer. On the molecules by which we chose the PAW files, r²SCAN's shifts differed on average from those of all-electron PySCF, whose whole core relaxes, by 0.15 eV for Al (6%; 6 molecules; 0.09 eV in the final-state part alone), 0.09 eV for Cl (3%; 7 molecules; 0.03 eV in the final-state part alone), 0.09 eV for Ti (3%; 3 molecules; 0.10 eV in the final-state part alone) and 0.18 eV for Si (7%; 6 molecules; 0.11 eV in the final-state part alone). In tests on Al, Cu or Ru, a line moved by 0.02 eV on average and 0.07 at most with the holes twice as far apart, at the same coverage (6 holes, in PBEsol); by 0.01 eV on average and 0.02 at most with a finer k-mesh (6 holes, in PBEsol); by 0.04 eV on average and 0.14 at most with a cutoff of 600 eV and exact projectors (6 holes, in r²SCAN). At the top of a tall species the holes' distance moved one by 0.11 eV. No thicker slab of a metal was tested. No shift of a surface species from a free molecule was checked against measurements, and such a one also has the error of the face's vacuum level. The lines are for this coverage, and include the field of the species in the other cells. In three PBEsol tests outside metals, a quarter of the coverage moved a line by 0.14 to 0.37 eV, or 14 to 27% of the species' change to the vacuum level. A line also depends on its structure: bonds 0.02 Å shorter moved one molecule's Hf 4f by 0.22 eV.", "not_calculated": "The lines of 1 further sort of atom in or beside the species.", "substrate": {"about": "Its own lines are of a hole in a supercell of 108 atoms of the bulk crystal, at the slab's calculated lattice. The scales' crystals have lattices of their own, so even a pure metal's line can differ a little from the one that sets its scale.", "binding_energy_eV": {"Ti 2p3/2": {"r²SCAN": 453.35, "RPBE": 453.39, "PBEsol": 453.36}, "Si 2p3/2": {"r²SCAN": 98.97, "RPBE": 99.08, "PBEsol": 99.16}}, "clean_face's_work_function_eV": {"r²SCAN": 3.76, "RPBE": 3.66, "PBEsol": 3.84}, "work_function_with_the_species_in_r²SCAN_eV": 4.32}, "lines": [{"line": "Al 2p3/2", "atom": "Al1", "which_is": "Al in AlCl3, bonded to 3 Cl, and to 2 Si and 2 Ti of the surface", "atoms_like_it_with_itself": 1, "bond_lengths_ang": {"Cl": [2.29, 2.31, 2.33], "surface Si": [2.56, 2.69], "surface Ti": [2.88, 3.03]}, "height_over_the_clean_face's_outermost_heavy_atom_ang": 1.3, "binding_energy_eV": {"r²SCAN": 74.37, "RPBE": 74.28, "PBEsol": 74.23}, "shifts": [{"from": "free AlCl3's Al bonded to 3 Cl", "eV": {"r²SCAN": -4.51, "RPBE": -4.45, "PBEsol": -4.34}, "initial-state_part_in_r²SCAN_eV": -1.08, "final-state_part_in_r²SCAN_eV": -3.43}], "in_r²SCAN": {"bader_charge_without_and_with_the_hole_e": [2.03, 1.15], "species'_gain_of_bader_electrons_with_the_hole": 1.6, "correction_for_the_hole's_images_already_included_eV": 0.0}}, {"line": "Cl 2p3/2", "atom": "Cl2", "which_is": "Cl in AlCl3, bonded to Al, and to Ti of the surface", "atoms_like_it_with_itself": 3, "bond_lengths_ang": {"Al": [2.33], "surface Ti": [2.52]}, "height_over_the_clean_face's_outermost_heavy_atom_ang": 2.3, "binding_energy_eV": {"r²SCAN": 199.28, "RPBE": 199.25, "PBEsol": 199.3}, "shifts": [{"from": "free AlCl3's Cl bonded to Al", "eV": {"r²SCAN": -3.39, "RPBE": -3.43, "PBEsol": -3.3}, "initial-state_part_in_r²SCAN_eV": -0.6, "final-state_part_in_r²SCAN_eV": -2.79}], "in_r²SCAN": {"bader_charge_without_and_with_the_hole_e": [-0.77, -0.09], "species'_gain_of_bader_electrons_with_the_hole": 0.47, "range_of_the_like_atoms'_initial-state_shifts_from_this_one_eV": [-0.11, 0.04], "correction_for_the_hole's_images_already_included_eV": -0.02}}, {"line": "Ti 2p3/2", "atom": "Ti3", "which_is": "surface Ti bonded to 7 Si, and to Cl and Al of the species", "atoms_like_it_with_itself": 1, "bond_lengths_ang": {"Si": "2.60 to 2.78", "species Cl": [2.47], "species Al": [2.88]}, "height_over_the_clean_face's_outermost_heavy_atom_ang": 0.0, "binding_energy_eV": {"r²SCAN": 453.99, "RPBE": 453.98, "PBEsol": 453.95}, "shifts": [{"from": "the substrate's own line", "eV": {"r²SCAN": 0.64, "RPBE": 0.58, "PBEsol": 0.59}, "initial-state_part_in_r²SCAN_eV": 1.0, "final-state_part_in_r²SCAN_eV": -0.36}], "in_r²SCAN": {"bader_charge_without_and_with_the_hole_e": [1.27, 0.86], "correction_for_the_hole's_images_already_included_eV": 0.0}}, {"line": "Si 2p3/2", "atom": "Si4", "which_is": "surface Si bonded to 3 Si and 4 Ti, and to Al of the species", "atoms_like_it_with_itself": 1, "bond_lengths_ang": {"Si": [2.34, 2.36, 2.37], "Ti": [2.53, 2.57, 2.77, 2.96], "species Al": [2.56]}, "height_over_the_clean_face's_outermost_heavy_atom_ang": -0.4, "binding_energy_eV": {"r²SCAN": 98.94, "RPBE": 99.04, "PBEsol": 99.14}, "shifts": [{"from": "the substrate's own line", "eV": {"r²SCAN": -0.04, "RPBE": -0.03, "PBEsol": -0.02}, "initial-state_part_in_r²SCAN_eV": -0.1, "final-state_part_in_r²SCAN_eV": 0.06}], "in_r²SCAN": {"bader_charge_without_and_with_the_hole_e": [-0.94, -1.73], "correction_for_the_hole's_images_already_included_eV": 0.0}}, {"line": "Ti 2p3/2", "atom": "Ti5", "which_is": "surface Ti bonded to 8 Si, and to Cl and Al of the species", "atoms_like_it_with_itself": 1, "bond_lengths_ang": {"Si": "2.53 to 2.86", "species Cl": [2.56], "species Al": [3.03]}, "height_over_the_clean_face's_outermost_heavy_atom_ang": 0.1, "binding_energy_eV": {"r²SCAN": 454.2, "RPBE": 454.16, "PBEsol": 454.13}, "shifts": [{"from": "the substrate's own line", "eV": {"r²SCAN": 0.85, "RPBE": 0.77, "PBEsol": 0.77}, "initial-state_part_in_r²SCAN_eV": 1.28, "final-state_part_in_r²SCAN_eV": -0.43}], "in_r²SCAN": {"bader_charge_without_and_with_the_hole_e": [1.35, 0.95], "correction_for_the_hole's_images_already_included_eV": 0.0}}, {"line": "Ti 2p3/2", "atom": "Ti6", "which_is": "surface Ti bonded to 7 Si, and to Cl of the species", "atoms_like_it_with_itself": 1, "bond_lengths_ang": {"Si": "2.57 to 2.90", "species Cl": [2.52]}, "height_over_the_clean_face's_outermost_heavy_atom_ang": 0.1, "binding_energy_eV": {"r²SCAN": 454.04, "RPBE": 454.02, "PBEsol": 453.99}, "shifts": [{"from": "the substrate's own line", "eV": {"r²SCAN": 0.68, "RPBE": 0.63, "PBEsol": 0.63}, "initial-state_part_in_r²SCAN_eV": 1.06, "final-state_part_in_r²SCAN_eV": -0.38}], "in_r²SCAN": {"bader_charge_without_and_with_the_hole_e": [1.31, 0.91], "correction_for_the_hole's_images_already_included_eV": 0.0}}], "agreement_of_the_functionals": {"shifts_whose_sign_they_agree_on": 5, "shifts_whose_sign_they_disagree_on": 0, "other_shifts_within_0.1_eV_of_zero_in_one_or_more": 1, "their_mean_span": "0.08 eV, or 5% of the shifts' mean size"}, "clean_face's_top_atoms'_binding_energies_in_r²SCAN_eV": ["Si bonded to 2 Si and 4 Ti, 0.1 Å deep: 99.04", "Ti bonded to 8 Si, 0.1 Å deep: 453.74", "Ti bonded to 10 Si, 2.2 Å deep: 453.35", "Ti bonded to 10 Si, 2.1 Å deep: 453.68", "Si bonded to 2 Si and 5 Ti, 2.2 Å deep: 99.11"], "structure": {"about": "In Å, with z along the outward normal. The atoms with lines are numbered, and the rest of the species and the slab's nearest atoms follow.", "cell_ang": [[12.547, 0.0, 0.0], [-1.763, 12.492, 0.0], [0.0, 0.0, 19.0]], "atoms": ["Al1 0.00 0.00 0.00", "Cl2 1.35 1.61 1.02", "Ti3 -2.48 0.71 -1.28", "Si4 1.86 -0.10 -1.76", "Ti5 1.25 -2.49 -1.20", "Ti6 2.18 2.40 -1.23", "Cl -1.92 0.64 1.12", "Cl 0.59 -1.87 1.20", "Si 2.77 1.06 -3.57", "Si 3.60 -1.14 -0.54", "Si 0.74 -1.18 -3.54", "Si 1.72 3.59 -3.49", "Si -1.48 -1.68 -1.48", "Si -2.77 2.05 -3.50", "Si -1.82 -0.53 -3.51", "Si 1.80 -3.76 -3.45", "Si 1.32 4.89 -1.40", "Si 4.00 4.32 -1.38", "Si -3.21 3.30 -1.41", "Si 4.84 1.87 -1.28", "Ti 3.52 -1.59 -3.39", "Si -4.01 -1.60 -1.43", "Si -0.40 -4.71 -1.42", "Si -5.15 1.47 -1.41", "Si -0.68 2.81 -1.47", "Si 2.18 -5.14 -1.32", "Si 3.99 -3.24 -1.35", "Ti -0.01 1.44 -3.46", "Ti -4.56 -0.06 -3.46", "Ti -0.93 -3.21 -3.46", "Ti 4.45 3.08 -3.55"]}, "run_times": ["the ground state of a slab in VASP, in PBEsol and then RPBE and then r²SCAN (100 atoms): 1,955 s on 16 vCPUs (Intel Xeon).", "a core hole of a slab in VASP, in PBEsol and then RPBE and then r²SCAN, 6 runs (100 atoms): 2,573 to 4,837 s each on 16 vCPUs (AMD EPYC, Intel Xeon)."]}